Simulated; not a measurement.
{"formula": "Ca", "space_group": "P6_3/mmc", "property": "Bader charges", "method": {"name": "r²SCAN, with Bader's analysis of the density", "program": "our DFT code", "known_error": "In our tests on over 100 crystals, our DFT code's and VASP's mean charges of an element differed by 0.01 e in the median, and by about 0.3 e at most, in perchlorates, where our DFT code's match a calculation with all the electrons."}, "notes": ["A Bader charge is not an oxidation state: in a salt it's usually smaller, and in an alloy it also counts how the atoms share the space.", "Our own script averages the atoms' charges, and gives any maximum of the density on a bond between two like atoms of a non-metal or metalloid to those atoms.", "Electrons between the atoms, as in an electride, count as an atom's unless the density has a maximum there.", "The remaining notes are on the crystal's structure and ground state.", "A crystal with this formula and space group has been made, but this one began from another, predicted structure, and needn't have the same arrangement of atoms."], "caution": "Some of these results are doubtful; see the notes after them.", "structure": {"cell": {"a": 3.93, "c": 12.942}, "sites": [["Ca", "2a", 0, 0, 0], ["Ca", "2c", "1/3", "2/3", 0.25]], "relaxed_in": "r²SCAN", "starting_structure": "a calculated one from the Open Quantum Materials Database"}, "values": {"mean_charges_e": {"Ca": null}, "mean_basin_volumes_Å3": {"Ca": 37.4}, "electrons_outside_the_atoms_per_formula_unit": null}, "ground_state": {"method": "r²SCAN", "program": "our DFT code", "energy_above_hull_meV_per_atom": 6, "magnetic_order": "none"}, "notes_on_the_results": {"notes": ["The density has maxima away from the nuclei, whose 0.31 electrons per formula unit belong to no atom.", "Some are so faint that a small change of the density could remove them. Ca has +0.31 e with them and about +0.00 without, so its charge is not settled.", "The basins leave out 14% of the cell, where the density is under 0.001 electrons per bohr³ or belongs to no atom.", "The remaining notes are on the crystal's structure and ground state.", "Another structure of this formula, a measured one (COD 9011033) in space group Fm-3m, lies 6 meV per atom below the crystal."]}, "run_times": {"this_property": ["Our DFT code, r²SCAN single point with Bader charges (4 atoms, 1,445 k-points): 19 s on 4 vCPUs (Intel Xeon)."]}}